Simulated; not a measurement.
{"molecule": "InEt3", "what": "The cross section and rate for the ionisation of triethylindium by electrons, with its polarisability, in the gas", "formula": "C6H15In", "ligands": {"Et": "ethyl"}, "about": "Each species is calculated as one molecule in vacuum, in its lowest form found. Molecules are chosen to fill series, and some have never been made.", "series": ["The ions of MEt3, in the gas", "The ions of InEt2X, in the gas", "The ions of InX3, in the gas", "The ions of InH₃₋ₙEtₙ, in the gas", "The ions of InMe₃₋ₙEtₙ, in the gas", "The ions of InEtₙ, in the gas", "The ions of InEt₃₋ₙClₙ, in the gas"], "method": {"structure": "The lowest form found of the neutral, a singlet, from starts that the learned potential OrbMol-v2 proposed. It was relaxed in ωB97X-D3(BJ), in PySCF.", "cross_section": "The binary-encounter-Bethe (BEB) model of Kim and Rudd (Phys. Rev. A 50, 3954), a formula with no fitted constant, on the binding and kinetic energies of Hartree–Fock orbitals from PySCF 2.15.1. Those are in def2-TZVP. The level with the largest share (100%) of the orbital that ωB97X-D3(BJ)'s ion lacks is moved to ωB97M-V's vertical ionisation energy, as is any that lies above that, and the others keep Hartree–Fock's energies, which are often too deep. The rates depend strongly on those levels, so they're rougher than the peak. It's the total over all the ions that a collision gives, but leaves out excitation followed by autoionisation. Orbitals of like energies are listed together. Atoms beyond Ne have that basis uncontracted, and SBKJC core potentials, after Huo and Kim (Chem. Phys. Lett. 319, 576). Ionisation from those cores is left out.", "on_G₀W₀'s_levels": "The same sum, on ωB97X-D3(BJ)'s orbitals in that basis, with their binding energies from PySCF's G₀W₀ (density-fitted, by analytic continuation), and with no level moved. Each estimates a band of the photoelectron spectrum, without spin–orbit coupling, though beyond about 20 eV a real band often breaks up into satellites. Levels that DFT puts deeper than 40 eV only keep DFT's energies, and are marked so. A level's make-up is Löwdin's, in the free atoms' orbitals.", "dipole_and_polarisability": "ωB97M-V without its VV10 term, in PySCF, with all electrons in x2c-TZVPPall and diffuse functions. The polarisability is the electronic part alone, from the dipole in small static fields."}, "checks_against_measurements": ["On 13 measured peak cross sections of main-group molecules (etchants, CO2 and halides of Si, Ga, Ge and Sn), BEB on Hartree–Fock's levels is off by a mean of 1.54 Å² (20.6%), and it misses the limits that were set beforehand (20% in values, 50% in their differences, and 85% of those with the right sign). Its mean signed error is -9.8%, and its largest is 3.71 Å². Its differences between related molecules are 38% off, and 10 of the 11 that are clearly not zero have the right sign. On those 13, BEB on G₀W₀'s levels is off by 22.7%, and misses the limits too. On 7 more (alcohols, oxides of nitrogen and C2H2), which are too few to judge, the two are off by 12.5% and 20.6%, or 16.1% and 19.5% with a rough value for SiMe4.", "The rates, and the cross sections away from the peak, aren't checked.", "On 240 measured photoelectron bands up to 20 eV, of 50 small closed-shell molecules with no metal (matched in order), G₀W₀ is off by a mean of 0.24 eV (1.6%) and at most 1.0 eV, which passes the limit of 3% that was set beforehand. On 58 measured first bands of closed shells, many with heavy atoms, G₀W₀ is off by a mean of 0.15 eV (1.3%) and at most 0.5 eV, which passes the limit of 3% that was set beforehand. Radicals' aren't checked.", "On 16 measured polarisabilities (of hydrides, halides, three metallocenes and OsO4), ωB97M-V is off by a mean of 0.31 Å³ (3.6%), which passes the limit of 6% that was set beforehand, as do its trends. It had no case like this one, so this counts as unchecked."], "vertical_ionisation_energy_eV": {"ωB97M-V": 8.37, "PBE0-D3(BJ)": 8.07, "r²SCAN-D4": 7.88, "B2GP-PLYP-D3(BJ)": 8.24, "CCSD(T)": 8.39}, "Hartree–Fock_orbitals_[binding_eV,kinetic_eV,electrons]": [[9.1, 33.3, 4, "moved to the ionisation energy"], [12.3, 26.7, 2], [12.9, 27.5, 6], [13.6, 32.0, 6], [15.2, 25.6, 4], [15.8, 24.2, 6], [16.0, 23.3, 2], [22.0, 35.3, 6], [26.5, 78.5, 6], [27.1, 122.1, 4], [27.6, 74.2, 6], [96.4, 89.6, 6], [143.7, 59.7, 2], [304.9, 436.0, 12]], "BEB_cross_section_Å²": {"10 eV": 0.656, "12 eV": 1.43, "15 eV": 3.38, "20 eV": 8.14, "30 eV": 14.8, "50 eV": 20.4, "70 eV": 21.6, "100 eV": 20.9, "200 eV": 16.7, "500 eV": 9.84, "1000 eV": 6.0}, "its_peak": {"eV": 73, "Å²": 21.6}, "BEB_rate_coefficient_for_Maxwellian_electrons_m³_per_s": {"kT = 2 eV": {"value": 8.1e-16, "with_the_methods'_highest_and_lowest_ionisation_energies": [8.1e-16, 1.1e-15]}, "kT = 3 eV": {"value": 5.4e-15, "with_the_methods'_highest_and_lowest_ionisation_energies": [5.3e-15, 6.4e-15]}, "kT = 5 eV": {"value": 3.1e-14, "with_the_methods'_highest_and_lowest_ionisation_energies": [3.1e-14, 3.4e-14]}, "kT = 10 eV": {"value": 1.5e-13, "with_the_methods'_highest_and_lowest_ionisation_energies": [1.5e-13, 1.6e-13]}}, "on_G₀W₀'s_levels": {"G₀W₀_levels_[binding_eV,kinetic_eV,electrons,make-up]": [[8.6, 34.4, 4, "70% C 2p"], [11.8, 27.5, 2, "49% C 2p, 27% H 1s"], [12.2, 28.2, 6, "51% C 2p, 47% H 1s"], [12.7, 32.7, 6, "76% C 2p"], [14.3, 26.2, 4, "66% C 2p, 28% H 1s"], [14.7, 24.7, 6, "64% C 2p, 28% H 1s"], [15.0, 23.7, 2, "64% C 2p, 31% H 1s"], [19.6, 36.9, 6, "36% C 2s, 36% H 1s"], [23.1, 94.4, 6, "68% In 4d"], [23.5, 120.6, 4, "99% In 4d"], [23.9, 56.7, 6, "45% C 2s, 27% In 4d"], [84.3, 89.9, 6, "100% In 4p", "DFT's"], [127.4, 60.5, 2, "98% In 4s", "DFT's"], [279.0, 435.6, 12, "99% C 1s", "DFT's"]], "BEB_cross_section_Å²": {"10 eV": 0.519, "12 eV": 1.26, "15 eV": 3.85, "20 eV": 9.23, "30 eV": 16.8, "50 eV": 22.7, "70 eV": 23.7, "100 eV": 22.9, "200 eV": 18.1, "500 eV": 10.7, "1000 eV": 6.5}, "its_peak": {"eV": 71, "Å²": 23.7}, "BEB_rate_coefficient_for_Maxwellian_electrons_m³_per_s": {"kT = 2 eV": 7.9e-16, "kT = 3 eV": 5.7e-15, "kT = 5 eV": 3.4e-14, "kT = 10 eV": 1.7e-13}, "agreement": "Its first level, at 8.59 eV, is 2% above ωB97M-V's vertical ionisation energy without its spin–orbit shift. Its peak is 10% above that on Hartree–Fock's levels, and its rate at kT = 3 eV is 6% above theirs."}, "in_ωB97M-V": {"dipole_moment_D": 0.03, "mean_polarisability_Å³": 17.1}, "atoms_in_ωB97X-D3(BJ)_Å": "In 0.000 0.000 0.000; C -1.166 2.632 1.198; C 0.175 1.982 0.840; H -1.728 2.030 1.931; H -1.045 3.641 1.631; H -1.817 2.736 0.313; H 0.824 1.914 1.731; H 0.736 2.609 0.125; C -1.919 -2.295 -0.876; C -1.940 -0.934 -0.172; H -2.922 -2.753 -0.942; H -1.533 -2.214 -1.907; H -1.267 -3.014 -0.353; H -2.614 -0.233 -0.694; H -2.358 -1.030 0.846; C 3.060 -0.237 -0.547; C 1.767 -1.052 -0.661; H 3.947 -0.802 -0.885; H 3.015 0.685 -1.151; H 3.253 0.078 0.492; H 1.842 -1.985 -0.074; H 1.601 -1.381 -1.701", "run_times": ["ωB97X-D3(BJ) relaxations of a neutral species, with its vibrations, and its single points in four functionals and with spin–orbit coupling, and its ions at that structure, its Hartree–Fock orbitals and its dipole in small fields, in PySCF (22 atoms): 1,088 s on 8 vCPUs (AMD EPYC).", "ωB97X-D3(BJ) single points of a neutral and its cation, with the neutral's Hartree–Fock orbitals and G0W0 levels, in PySCF (22 atoms): 95 s on 8 vCPUs (Intel Xeon)."]}